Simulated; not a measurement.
{"step": "Hf(NH2)Cp2Cl* → Hf(NH2)Cp2* + Cl*", "abbreviations": {"Cp": "cyclopentadienyl, C5H5"}, "face": "HfN(100)", "about": "Part of a network of reactions for the thermal atomic layer deposition of HfN on itself. The slab was cut from the crystal at rev-vdW-DF2's lattice (a = 4.529 Å), and is 6.9 Å thick, with its lowest 50% of atoms held and Hf and N outermost. In rev-vdW-DF2 it had the lowest surface energy of 6 endings with the film's own formula, of 6 low-index faces that aren't polar, each in its smallest cell. In rev-vdW-DF2's tests of this slab with Cl, CO and an adatom, a finer k-mesh than the energies' moved an energy of adsorption by up to 0.02 eV (1.1%), a wider cell (where the site was the same) by 0.01 eV (0.6%), and more held layers by 0.07 eV (3.0%), where the percentages are of those energies' mean size. Its low work function can bring the program's warning of density in the vacuum, but 7.5 Å more vacuum moved the energies of NH₃, NH₂ and Br by at most 0.001 eV (0.1% of their binding). Vibrations are taken on a rigid slab, so by the reduced mass the stretch of a bond to one of its N, other than H's, can be a quarter or more too low.", "method": "Plane-wave PAW DFT in our DFT code. rev-vdW-DF2 made the structures and vibrations, from starts that learned potentials proposed, and r²SCAN+rVV10, optB88-vdW and RPBE are single points on those structures. optB88-vdW is close kin to rev-vdW-DF2, so their agreement shows little, and RPBE has no dispersion, so it binds large fragments too weakly. A star marks what is adsorbed. Each fragment is alone in its cell on a clean face, where a film that grows is crowded and rough. Energies are electronic, with no zero-point energy unless they say so. The slab is Hf60N60, with its lowest 60 atoms held, in a cell of 1.54 nm² by 27.5 Å, with a dipole correction. Its k-mesh is 2×2 shifted for structures and 3×3 shifted for energies, which are extrapolated from a Gaussian smearing of 0.2 eV. Each energy had a search for lower electronic states. rev-vdW-DF2's also tested for a magnet, and the other methods have spin only where it found one. Wavenumbers are with the slab held still, so by the reduced mass the stretch of a bond to one of its atoms is too low, by up to about half where that atom is much the lighter. Reactants and products are each at their lowest found, and apart, from runs that aren't among those timed here. Atoms count as bonded within 1.22 times the sum of their covalent radii plus 0.1 Å, and hollows of different stacking aren't told apart.", "search": "The learned potential PET-MAD began 18 scans and 40 guesses with the bonds half made, and refined the lowest, which it also tried at 24 other places. Another learned potential climbed from 32 copies of the lowest tops. A second search began from a low pose of Hf(NH2)Cp2Cl* that DFT had relaxed. DFT tried 6 of the lowest paths, and a lower one may exist. Moves between sites and conformers are taken to be faster than the step. One calculator jumped between all these structures, which is the likely cause of any warning on its trajectory's energy.", "known_errors": ["Against 15 barriers of small molecules on Ru, Rh, Ir and NiAl, derived from measurements (three are those of functionals that match molecular beams, one of them RPBE), the mean absolute error was 0.41 eV (46% of the mean size) in rev-vdW-DF2, 0.50 (55%) in r²SCAN+rVV10, 0.35 (39%) in optB88-vdW and 0.16 (18%) in RPBE. On average rev-vdW-DF2 put the 7 from the gas 0.56 eV (77%) too low, the 5 splittings on the surface 0.29 eV (31%) too low and the 3 recombinations 0.28 eV (22%) too high. In rev-vdW-DF2, 29 differences between them of over 0.2 eV (0.87 on average) were 58% off, and 86% had the right sign. So rev-vdW-DF2 missed our pass mark (0.2 eV and 25%, with differences under 50% off and 85% right in sign). RPBE met it. Trends between faces are barely tested. No measured case had a halogen, a precursor or a large ligand, or was on Mo or a silicide.", "In all 26 whole reactions that were checked against tabulated enthalpies (of metal halides, carbonyls and RuO₄), all four methods put the way from the gaseous precursor to the film too far uphill, by a mean 1.6 to 1.9 eV a molecule (47% to 57% of the mean size). Their spread doesn't show this error, and how it's shared among the steps is unknown.", "A random 162 steps were searched again on PET-MAD alone, about three times as hard and from another seed. In rev-vdW-DF2 its top was over 0.1 eV lower (about 14% of a typical barrier) in 24, and that much higher in 11. Only 10 of the lower ones were converged saddles that lead to the products, and those were at most 0.5 eV lower.", "As a test of the program alone, VASP made r²SCAN+rVV10 single points on the same structures for 1099 steps of smaller fragments without spin. Its barriers differed from our DFT code's by a mean 0.004 eV (0.6% of their mean size), and by at most 0.03."], "outcome": "The top is a saddle that was converged on DFT's forces, with a negative curvature along its mode. DFT relaxations from its two sides gave the structures before and after it. Those could stop at 0.05 eV/Å, so either may be a shelf and no true minimum.", "top_above_the_reactants_eV": {"rev-vdW-DF2": 0.27, "r²SCAN+rVV10": 0.22, "optB88-vdW": 0.26, "RPBE": 0.3, "range": "0.08 eV, 30% of their mean size (0.05 eV without RPBE)"}, "reaction_energy_eV": {"rev-vdW-DF2": 0.1, "r²SCAN+rVV10": -0.02, "optB88-vdW": 0.08, "RPBE": -0.15, "range": "0.25 eV, of values near zero (0.12 eV without RPBE)", "signs": "differ, but only by RPBE's"}, "rates": {"about": "By transition-state theory, at kT/h over the highest in free energy of the top and the two sides, with no tunnelling, diffusion or count of equivalent paths. Where two fragments meet, a constant is per site, and is to be multiplied by both coverages. The adsorbate's atoms vibrate harmonically on a rigid slab, with imaginary modes and those under 50 cm⁻¹ raised to that, which understates the entropy of what is loosely bound.", "°C": [200, 300, 400], "forward": {"rev-vdW-DF2_zero_point_change_to_the_top_eV": -0.05, "rev-vdW-DF2_prefactor_over_the_top_at_300_°C_per_s": "2.0e+12", "log10_rate_constant_per_s": {"rev-vdW-DF2": [9.9, 10.3, 10.7], "r²SCAN+rVV10": [10.4, 10.7, 11.0], "optB88-vdW": [10.0, 10.5, 10.8], "RPBE": [9.6, 10.1, 10.4], "range": [0.8, 0.6, 0.6], "range_without_RPBE": [0.5, 0.4, 0.3]}}, "backward": {"rev-vdW-DF2_zero_point_change_to_the_top_eV": 0.05, "rev-vdW-DF2_prefactor_over_the_top_at_300_°C_per_s": "3.6e+11", "log10_rate_constant_per_s": {"rev-vdW-DF2": [9.2, 9.6, 9.9], "r²SCAN+rVV10": [8.5, 9.0, 9.3], "optB88-vdW": [9.1, 9.5, 9.8], "RPBE": [6.3, 7.2, 7.8], "range": [2.9, 2.4, 2.1], "range_without_RPBE": [0.7, 0.6, 0.6]}}}, "in_rev-vdW-DF2": {"apart": {"Hf(NH2)Cp2Cl*": "Hf to 4 Hf and 1 N; C to 1 Hf (×2); Cl to 1 Hf; N to 1 Hf", "Hf(NH2)Cp2*": "Hf to 4 Hf and 1 N; C to 1 Hf (×3); N to 1 Hf", "Cl*": "Cl to 1 Hf"}, "along_the_path": {"before": {"eV_against_the_top_on_the_structures_mesh": -0.27, "parting_Hf1–Cl22_Å": 2.61, "bonded": "Hf to 4 Hf and 1 N; C to 1 Hf (×2); Cl to 1 Hf; N to 1 Hf"}, "top": {"eV_against_the_top_on_the_structures_mesh": 0.0, "parting_Hf1–Cl22_Å": 3.35, "bonded": "Hf to 4 Hf and 1 N; C to 1 Hf (×3); Cl to 2 Hf; N to 1 Hf"}, "after": {"eV_against_the_top_on_the_structures_mesh": -0.37, "parting_Hf1–Cl22_Å": 5.06, "bonded": "Hf to 4 Hf and 1 N; C to 1 Hf (×3); Cl to 1 Hf; N to 1 Hf"}}, "at_the_top": {"bonds_to_the_slab_Å": {"Hf1–N(s)": [2.24], "Hf1–Hf(s)": [3.09, 3.17, 3.23, 3.38], "C10–Hf(s)": [2.81], "C18–Hf(s)": [2.39], "C20–Hf(s)": [2.83], "Cl22–Hf(s)": [2.71, 2.95], "N23–Hf(s)": [2.23]}, "own_bonds_Å": {"Hf1–C2": 2.47, "Hf1–C4": 2.47, "C2–C4": 1.42, "Hf1–C6": 2.53, "C4–C6": 1.43, "Hf1–C8": 2.55, "C6–C8": 1.41, "Hf1–C10": 2.51, "C2–C10": 1.44, "C8–C10": 1.43, "C12–C14": 1.42, "C14–C16": 1.41, "Hf1–C18": 2.54, "C16–C18": 1.49, "Hf1–H19": 2.08, "C18–H19": 1.19, "C12–C20": 1.41, "C18–C20": 1.49, "Hf1–N23": 2.23}, "bader_charge_e": -1.38, "bader_charges_e": {"Hf1": 1.72, "C2": -0.17, "C4": -0.16, "C6": -0.15, "C8": -0.12, "C10": -0.29, "C12": -0.12, "C14": -0.11, "C16": -0.18, "C18": -0.45, "C20": -0.19, "Cl22": -0.74, "N23": -1.3}, "work_function_eV": {"clean": 2.87, "with_it": 2.93}, "d_band_centre_of_the_bonded_atoms_when_clean_eV": 1.44, "largest_move_of_a_slab_atom_Å": 0.22, "wavenumbers_cm-1": "57i 60 68 82 89 110 126 134 142 159 176 185 199 209 215 255 274 287 295 395 437 485 567 585 592 611 638 661 688 695 743 758 768 791 794 799 818 831 832 861 877 895 913 964 990 1033 1035 1037 1047 1064 1100 1116 1176 1225 1240 1332 1350 1362 1377 1395 1400 1409 1484 2043 2963 3065 3080 3091 3102 3117 3134 3139 3153 3362 3444", "structure_Å": "Hf1 0.00 0.00 2.23; C2 0.29 -2.30 3.08; H3 1.00 -2.97 2.62; C4 0.54 -1.43 4.18; H5 1.50 -1.28 4.66; C6 -0.69 -0.79 4.53; H7 -0.83 -0.07 5.33; C8 -1.69 -1.27 3.66; H9 -2.74 -0.99 3.67; C10 -1.11 -2.19 2.74; H11 -1.68 -2.93 2.16; C12 3.01 3.79 2.61; H13 4.00 4.22 2.80; C14 1.78 4.50 2.63; H15 1.66 5.56 2.84; C16 0.73 3.58 2.45; H17 -0.32 3.81 2.65; C18 1.27 2.19 2.37; H19 0.92 1.53 3.29; C20 2.74 2.42 2.41; H21 3.44 1.60 2.57; Cl22 3.21 -0.94 2.33; N23 -1.82 1.28 2.21; H24 -2.58 1.01 2.85; H25 -1.60 2.26 2.42; Hf(s) -2.10 1.05 0.01; Hf(s) 1.06 1.87 0.01; Hf(s) -1.32 -2.09 -0.06; Hf(s) 1.86 -1.29 0.01; N(s) -0.12 -0.10 0.00; Hf(s) 4.10 2.63 -0.07; Hf(s) 4.88 -0.52 -0.06"}}, "notes": ["Whatever has over nine atoms other than H is in a wider cell than the rest. Each energy is taken against its own cell's clean slab."], "notes_on_the_results": {"doubts": ["The minimum just after the top lies 0.20 eV below the products apart, so the way back from there is that much higher."]}, "run_times": ["a search for a fragment's poses with the learned potential PET-MAD (145 atoms): 1,797 s on 16 vCPUs (Intel Xeon).", "a search for a step's saddles with the learned potential PET-MAD, 2 runs (145 atoms): 2,034 to 4,548 s each on 16 vCPUs (Intel Xeon).", "rev-vdW-DF2 search for a saddle and its ends in our DFT code, with the learned potential PET-MAD choosing the steps, 2 runs (145 atoms): 2,695 to 4,498 s each on 16 vCPUs (Intel Xeon).", "rev-vdW-DF2 relaxation of a slab in our DFT code (120 atoms): 125 s on 16 vCPUs (AMD EPYC).", "a run of our DFT code that needed more memory, 2 runs (120 to 145 atoms): 248 to 345 s each on 16 vCPUs (AMD EPYC).", "rev-vdW-DF2 single point on a slab in our DFT code, with a search for lower electronic states, 2 runs (120 to 145 atoms): 807 to 1,102 s each on 32 vCPUs (Intel Xeon).", "r²SCAN+rVV10 single point on a slab in our DFT code, with a search for lower electronic states, 2 runs (120 to 145 atoms): 732 to 994 s each on 16 vCPUs (Intel Xeon).", "optB88-vdW single point on a slab in our DFT code, with a search for lower electronic states, 2 runs (120 to 145 atoms): 192 to 323 s each on 16 vCPUs (AMD EPYC, Intel Xeon).", "RPBE single point on a slab in our DFT code, with a search for lower electronic states, 2 runs (120 to 145 atoms): 226 to 327 s each on 16 vCPUs (Intel Xeon).", "rev-vdW-DF2 single point on a slab in our DFT code, with a search for lower electronic states (120 atoms): 122 s on 16 vCPUs (AMD EPYC).", "searches for saddles and their ends with a learned potential, and not DFT (145 atoms): 22 s on one shared H100.", "rev-vdW-DF2 force constants of an adsorbate by finite differences in our DFT code, 5 runs (145 atoms): 1,853 to 2,502 s each on 16 vCPUs (AMD EPYC, Intel Xeon)."]}